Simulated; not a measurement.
{"formula": "Tl2Ag2PaSe4", "space_group": "C2/m", "property": "relaxed structure and formation energy", "method": {"name": "r²SCAN+rVV10", "program": "dft", "known_error": "On compounds of Pa to Cm in our tests, with or without rVV10, it missed over 50 measured formation enthalpies by 0.07 to 0.08 eV per atom and 147 volumes by 2.2% on average. Its competing phases and elements may have used any of our builds. Put on one zero, their energies agreed within 0.13 meV per atom in nine of ten, but about one magnetic run in fifty ended in another state."}, "notes": ["A learned potential took the relaxation's first steps, and DFT finished it. No distortion of lower symmetry was looked for, except any that an order of spins or orbitals brings, so the crystal may be unstable against one.", "The values with spin–orbit coupling rest on a further run, with no atom moved and the spins started along c. All the others leave it out. With Pa to Cm we haven't tested the coupling's effect on the formation energy against measurement, and it can differ much between functionals and between programs.", "The hull is built from a list of measured and predicted phases of these elements, in the same method. Most of those were relaxed by a learned potential and then loosely by DFT, which in a few left the potential's cell as it was.", "In our tests the cohesive energies of 22 transition metals missed by 0.4 eV per atom on average, and a compound carries its elements' errors in proportion.", "In our tests the cohesive energies of Th to Cm missed by up to 1 eV per atom.", "Without spin–orbit coupling, which lowers free atoms of Tl, Pb, Bi and Po, the cohesive energy is too high.", "A label such as Se1 counts that element's sites, in the structure's order.", "The formation energy is relative to hcp Tl, fcc Ag, tetragonal Pa and trigonal Se.", "Our list of phases has no other structure of this formula, so none was compared.", "Few compounds of Pa have been made, so a missing competing phase is likelier than usual.", "A partly filled 5f shell has several states in r²SCAN, and a calculation can end in one that is up to 0.1 eV per atom above the lowest, with another gap and another ranking of the magnetic orders.", "The moments on protactinium are the spins alone, without the orbital moment, which opposes the spin and is usually as large or larger. The real moments on protactinium, and their order, may be quite different, or they may vanish.", "Protactinium has no stable isotope, so this crystal is radioactive.", "Its gap is called direct or indirect in the zone of the magnetic cell, which is twice as large as the crystal's primitive cell and folds its bands. r²SCAN puts the filled 5f levels of protactinium too high and the empty ones too low, so the real gap may be much wider than r²SCAN's.", "Its band edges weren't searched for again with spin–orbit coupling, so its gap with that may be too wide. Its two gaps alone don't show whether spin–orbit coupling has inverted the bands.", "With spin–orbit coupling a gap in r²SCAN+rVV10 is usually too narrow, unless the bands are inverted, so it needn't be nearer the real one than the gap without.", "r²SCAN+rVV10 can choose the wrong magnetic order, or give one to a crystal that really has none."], "values": {"formation_energy_eV_per_atom": -0.799, "energy_above_hull_meV_per_atom": 0, "cohesive_energy_eV_per_atom": 3.99, "band_gap_eV": 0.3, "gap_is_direct": false, "least_direct_gap_eV": 0.32, "density_g_per_cm3": 8.28, "volume_Å3_per_atom": 26.12, "magnetic_order": "antiferromagnetic", "kind_of_order_is_decided_in_this_method": true, "net_moment_μB_per_formula_unit": 0.0, "formation_energy_with_spin_orbit_eV_per_atom": -0.764, "band_gap_with_spin_orbit_eV": 0.11, "dimensions_of_bonding": 3, "is_polar": false, "nearest_neighbours_Å": {"Ag–Se": 2.66, "Pa–Se": 2.88, "Tl–Se": 3.16}, "neighbours": {"Tl": "7 Se at 3.16 to 3.59 Å, 1 Tl at 3.40 Å and 3 Ag (1 at 3.76 and 2 at 3.77 Å)", "Ag": "4 Se (1 at 2.66, 2 at 2.70 and 1 at 2.78 Å), 2 Ag at 2.89 Å, 2 Pa at 3.62 Å and 3 Tl (1 at 3.76 and 2 at 3.77 Å) [AgSe₄ tetrahedron, angles 104 to 116°]", "Pa": "6 Se (2 at 2.88 and 4 at 2.90 Å) [PaSe₆ octahedron, angles 85 to 95°]", "Se1": "3 Ag (2 at 2.70 and 1 at 2.78 Å), 1 Pa at 2.88 Å and 4 Tl (2 at 3.36 and 2 at 3.59 Å)", "Se2": "1 Ag at 2.66 Å, 2 Pa at 2.90 Å and 3 Tl (1 at 3.16 and 2 at 3.32 Å)"}, "lowest_mixture_of_other_formulas": [{"formula": "TlAgSe", "space_group": "Pnma", "share_of_atoms": 0.5, "formation_energy_eV_per_atom": -0.304, "structure_is_from": "the Materials Project"}, {"formula": "TlPa2Se5", "space_group": "I4/mcm", "share_of_atoms": 0.444, "formation_energy_eV_per_atom": -1.406, "structure_is_from": "Alexandria"}, {"formula": "Ag", "share_of_atoms": 0.056}], "energy_above_that_mixture_meV_per_atom": -23}, "structure": {"cell": {"a": 14.455, "b": 4.286, "c": 9.461, "beta": 126.67}, "sites": [["Tl", "4i", 0.3721, 0, 0.2957], ["Ag", "4i", 0.3079, 0, 0.6265], ["Pa", "2a", 0, 0, 0], ["Se", "4i", 0.0725, 0, 0.3575], ["Se", "4i", 0.3445, 0, 0.9378]], "relaxed_in": "r²SCAN+rVV10", "before_relaxation": {"source": "a calculated one, made by putting other elements into a structure from the Materials Project or the Crystallography Open Database and relaxing it with the learned potential PET-OMat", "space_group": "C2/m", "cell": {"a": 14.795, "b": 4.314, "c": 9.62, "beta": 127.27}, "sites": [["Tl", "4i", 0.3654, 0, 0.2952], ["Ag", "4i", 0.3091, 0, 0.6303], ["Pa", "2a", 0, 0, 0], ["Se", "4i", 0.073, 0, 0.3532], ["Se", "4i", 0.3498, 0, 0.9423]]}}, "notes_on_the_results": {"notes": ["Through its 7 Se, Tl shares faces with 3 Tl, edges with 4 Tl, 4 Ag and 3 Pa, and corners with 7 Ag and 4 Pa. Through its 4 Se, Ag shares edges with 4 Tl, 2 Ag and 2 Pa, and corners with 7 Tl, 2 Ag (Ag–Se–Ag 105°) and 1 Pa. Through its 6 Se, Pa shares edges with 6 Tl, 4 Ag and 2 Pa, and corners with 8 Tl and 2 Ag."]}, "run_times": {"relaxation_and_ground_state": ["r²SCAN+rVV10 single point, 2 runs (9 atoms): 21 s (135 k-points, light settings) and 29 s (40 k-points, spin-polarised) on 4 vCPUs (Intel Xeon).", "r²SCAN+rVV10 single point, 5 runs (spin-polarised, light settings): from 8 s (9 atoms, 160 k-points) to 42 s (18 atoms, 72 k-points) on 16 vCPUs, summing to 1.9 min.", "r²SCAN+rVV10 relaxation, 3 runs (spin-polarised): from 35 s (18 atoms, 48 k-points, 7 steps) to 92 s (18 atoms, 96 k-points, 2 steps) on 16 vCPUs, summing to 2.8 min.", "r²SCAN+rVV10 single point, 2 runs (spin-polarised, light settings): 10 s (9 atoms, 144 k-points) and 74 s (18 atoms, 80 k-points) on 16 vCPUs (AMD EPYC).", "r²SCAN+rVV10 relaxation (9 atoms, 432 k-points, spin-polarised, 6 steps): 4.4 min on 16 vCPUs (AMD EPYC).", "r²SCAN+rVV10 single point with band energies, 4 runs (18 atoms, spin-polarised): from 21 s (36 k-points, bands at 14 k-points) to 72 s (96 k-points, bands at 196 k-points) on 16 vCPUs (AMD EPYC), summing to 2.9 min.", "r²SCAN+rVV10+SOC single point with band energies (18 atoms, 36 k-points, bands at 14 k-points): 2.9 min on 16 vCPUs (Intel Xeon).", "Together these used 4.4 vCPU-hours."]}}